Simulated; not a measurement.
{"formula": "Ge3N4", "space_group": "Fd-3m", "property": "surface energy and band edges", "of": {"face": "(1 1 1)", "termination": "half a plane of Ge, with Ge at 0.59 Å and 4 N at 1.24 Å beneath it as cut"}, "method": {"name": "r²SCAN on a slab, with HSE06 for the band edges that are marked so", "program": "dft", "known_error": "In our tests on ten faces, ionisation energies were on average 0.4 eV off in HSE06 and 0.8 in r²SCAN, and up to 1.1 and 1.7 too low (MgO), and seven faces' affinities 0.3 and 0.4 eV off on average, and up to 0.9 and 1.2; the surface energy is untested."}, "notes": ["The band edges given are the crystal's own.", "Broken Ge–N bonds may be left dangling, and a face that rebonds can have a far lower energy and other band edges.", "The surface stress is rough: in our test on one face of a metal, it went from 0.8 to 1.9 N/m with the mesh and the thickness.", "The cut leaves half of one plane on each side, and a face that ends in a whole plane can have very different values.", "The cut breaks 17.1 Ge–N (1.89 to 1.99 Å) bonds per nm², for the two new faces together.", "The slab is bare and stoichiometric. A learned potential (PET-OMat) chose its cut and starting positions, from which r²SCAN relaxed it, with its middle held. A reconstruction may have been missed.", "The remaining notes are on the crystal's structure and ground state.", "The gap in r²SCAN is typically 20 to 30% too narrow, by our tests."], "caution": "Some of these results are doubtful; see the notes after them.", "values": {"surface_energy_J_per_m2": 2.59, "ionisation_energy_eV": 6.1, "electron_affinity_eV": 3.42, "ionisation_energy_hse06_eV": 6.49, "electron_affinity_hse06_eV": 3.05, "work_function_eV": 5.84, "gap_at_face_eV": 0.0, "tensile_surface_stress_averaged_over_directions_N_per_m": -1.9, "outer_atoms_move_out_from_slab_middle_A": {"Ge": 0.17}}, "structure": {"origin_choice": 2, "cell": {"a": 8.215}, "sites": [["Ge", "8a", 0.125, 0.125, 0.125], ["Ge", "16d", 0.5, 0.5, 0.5], ["N", "32e", 0.2581, 0.2581, 0.2581]], "relaxed_in": "r²SCAN", "starting_structure": "a calculated one from the Materials Project", "slab": {"atoms": 140, "thickness_A": 23.7, "surface_cell": {"a": 5.81, "b": 10.06, "gamma": 90.0}}}, "ground_state": {"method": "r²SCAN", "program": "dft", "energy_above_hull_meV_per_atom": 108, "magnetic_order": "none"}, "notes_on_the_results": {"notes": ["The face has states of its own at the Fermi level. Moments or a larger reconstruction could open a gap and lower the energy.", "HSE06 was run on a mesh that is coarse for a slab with no gap, so its band edges are less sure.", "Another cut of this face gives 2.66 J/m², as the mean of its two sides.", "Another cut of this face gives 2.41 J/m², as the mean of its two sides.", "The remaining notes are on the crystal's structure and ground state.", "The crystal lies 108 meV per atom above another structure of this formula, one from the Materials Project in space group P31c."]}, "run_times": {"this_property": ["The learned potential PET-OMat, first guess at the structure, which DFT may not use (14 atoms): 7 s on 4 vCPUs (AMD EPYC).", "The learned potential PET-OMat, screening and relaxations of candidate slabs, 4 runs (at most 128 atoms): from 1.7 min (1 face) to 7.1 min (8 faces) on 16 vCPUs, summing to 13 min.", "r²SCAN single point, 25 runs: from 13 s (70 atoms, 16 k-points, cell with vacuum) to 12 min (140 atoms, 60 k-points, cell with vacuum) on 16 vCPUs (AMD EPYC), summing to 48 min.", "r²SCAN single point, 13 runs: from 6 s (14 atoms, 96 k-points) to 90 s (14 atoms, 1,620 k-points) on 4 vCPUs (AMD EPYC), summing to 6.0 min.", "r²SCAN relaxation in a fixed cell, 12 runs (cell with vacuum): from 13 s (42 atoms, 9 k-points, 8 steps) to 4.1 min (140 atoms, 12 k-points, 7 steps) on 16 vCPUs (AMD EPYC), summing to 16 min.", "r²SCAN single point with band energies, 3 runs (cell with vacuum): from 1.8 min (84 atoms, 20 k-points, bands at 22 k-points) to 5.2 min (140 atoms, 15 k-points, bands at 22 k-points) on 16 vCPUs (AMD EPYC), summing to 12 min.", "r²SCAN single point with band energies (14 atoms, 4×4×4 k-mesh, bands at 1 k-point): 4 s on 4 vCPUs (AMD EPYC).", "HSE06 single point with band energies (14 atoms, 4×4×4 k-mesh, bands at 1 k-point): 9 s on 16 vCPUs (AMD EPYC 9R45).", "HSE06 single point, 4 runs (cell with vacuum): from 6.4 min (42 atoms, 16 k-points) to 68 min (84 atoms, 6 k-points) on 16 vCPUs (AMD EPYC), summing to 2.3 h.", "HSE06 single point (84 atoms, 8 k-points, cell with vacuum): 34 min on 32 vCPUs (AMD EPYC).", "Together these used 80 vCPU-hours.", "These runs were for 7 cuts of its faces together."]}}